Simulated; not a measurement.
{"formula": "BaSr2Au2", "space_group": "P4/mbm", "property": "plasma frequency and Fermi velocity", "method": {"name": "r²SCAN", "program": "The DFT code and BoltzTraP2 26.3.1", "known_error": "In our tests on 28 metals, its plasma frequencies missed the measured ones by 13% in the median and were mostly too high, most of all in the magnets Fe and FeSn, at 1.7 and 2.6 times the measured."}, "notes": ["BoltzTraP2 interpolated the bands from 420 irreducible k-points. The sums over the Fermi surface are at 300 K, without spin–orbit coupling. The plasma frequency is Drude's, unscreened. All electrons are taken to have one mean free path λ, which isn't calculated. Correlations that make electrons heavier are left out."], "structure": {"cell": {"a": 8.509, "c": 4.645}, "sites": [["Ba", "2a", 0, 0, 0], ["Sr", "4h", 0.1597, 0.6597, 0.5], ["Au", "4g", 0.3739, 0.8739, 0]], "relaxed_in": "r²SCAN", "starting_structure": "a calculated one from the Alexandria database"}, "values": {"plasma_frequency_eV": 2.08, "rms_fermi_velocity_1e5_m_per_s": 3.14, "resistivity_times_mean_free_path_1e-16_ohm_m2": 39.2, "lowest_plasma_frequency_eV": 2.05, "highest_plasma_frequency_eV": 2.09, "resistivity_times_mean_free_path_along_best_axis_1e-16_ohm_m2": 39.0, "resistivity_times_mean_free_path_along_worst_axis_1e-16_ohm_m2": 39.7}, "ground_state": {"method": "r²SCAN", "program": "dft", "energy_above_hull_meV_per_atom": 48, "magnetic_order": "none"}, "notes_on_the_results": {"notes": ["The plasma frequency is 2.09 eV in the ab plane and 2.05 along c, with a root mean square of 2.08. On their own k-mesh, these sums have 0.56 states per eV and atom at the Fermi level.", "The resistivity times λ is 39.0 × 10⁻¹⁶ Ω m² in the ab plane and 39.7 along c, with a harmonic mean of 39.2.", "The remaining notes are on the crystal's structure and ground state.", "Another structure of this formula, one from Alexandria in space group P2_1/m, lies 22 meV per atom below the crystal."]}, "run_times": {"this_property": ["r²SCAN single point with band energies (10 atoms, 160 k-points, bands at 36 k-points): 27 s on 4 vCPUs (Intel Xeon).", "r²SCAN single point with band energies, 6 runs (10 atoms, 160 k-points): from 11 s (bands at 80 k-points) to 25 s (bands at 420 k-points) on 16 vCPUs, summing to 1.9 min.", "BoltzTraP2, band interpolation and Boltzmann transport, 4 runs (10 atoms, 5 bands): from 2 s (36 irreducible k-points) to 4 s (420 irreducible k-points) on 4 vCPUs (Intel Xeon), summing to 11 s.", "Together these used 33 vCPU-minutes."]}}